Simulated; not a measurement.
{"formula": "MgGa", "space_group": "I4_1/a", "property": "electric field gradients and quadrupole couplings", "method": {"name": "r²SCAN", "program": "dft", "known_error": "In our tests on 74 crystals, 83 quadrupole couplings of various elements lay typically 10% from the measured ones, and within 25% four times in five, though small ones can be far off."}, "notes": ["The gradients are for atoms at rest. Vzz is the tensor's principal value of largest size. A coupling is the size of eQVzz/h, for the isotope's tabulated quadrupole moment Q (Stone, IAEA, INDC(NDS)-0833, 2021).", "The remaining notes are on the crystal's structure and ground state.", "A real form can lie above another if it is made at high pressure or temperature. DFT can also misrank two forms, as r²SCAN puts rutile above anatase, and hcp Co above bcc."], "caution": "Some of these results are doubtful; see the notes after them.", "values": {"sites": {"Mg": {"Vzz_1e21_V_per_m2": -0.62, "asymmetry": 0.49, "isotope": "25Mg", "quadrupole_coupling_size_MHz": 3.0, "highest_NQR_line_MHz": 0.862}, "Ga": {"Vzz_1e21_V_per_m2": -3.69, "asymmetry": 0.95, "Vzz_axis": "at 57° to its shortest bond (to Ga)", "isotope": "69Ga", "quadrupole_coupling_size_MHz": 15.3, "highest_NQR_line_MHz": 8.71}}}, "structure": {"origin_choice": 2, "cell": {"a": 10.531, "c": 5.474}, "sites": [["Mg", "16f", 0.072, 0.1188, 0.3917], ["Ga", "16f", 0.1085, 0.0514, 0.881]], "relaxed_in": "r²SCAN", "starting_structure": "a calculated one from the Materials Project"}, "ground_state": {"method": "r²SCAN", "program": "dft", "energy_above_hull_meV_per_atom": 8, "magnetic_order": "none"}, "notes_on_the_results": {"notes": ["By Löwdin's projections, Ga's p orbital along the axis of Vzz holds 1.15 electrons, and the two across it 0.91 each on average. These counts move charge from anions to cations, so they compare only between sites with like neighbours, and to about 0.03 electron. In our tests such counts followed large changes of a gradient, but not always those of about 10%.", "At Mg, a coarser mesh of k-points may change the gradient by up to a quarter, or by 0.04 × 10²¹ V/m² where it is small.", "Where the asymmetry is near 1, Vzz's sign and axis say little.", "The remaining notes are on the crystal's structure and ground state.", "The crystal lies 8 meV per atom above another structure of this formula, one built by analogy with a form of CaGa, in space group Cmcm."]}, "run_times": {"this_property": ["r²SCAN single point with electric field gradients, 2 runs (16 atoms): 12 s (320 k-points) and 15 s (648 k-points) on 16 vCPUs (AMD EPYC).", "r²SCAN single point (16 atoms, 320 k-points): 16 s on 16 vCPUs (AMD EPYC).", "Together these used 11 vCPU-minutes."]}}